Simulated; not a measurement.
{"formula": "EuRh2As2", "space_group": "I4/mmm", "property": "orbital make-up of the electronic states", "method": {"name": "r²SCAN, with Löwdin's projections of the states", "program": "our DFT code", "known_error": "In our tests on 61 crystals, our DFT code and VASP agreed within 0.05 eV on a centre and 1 point on a share nine times in ten, but another choice of orbitals often changes a share by 10 to 60% of itself, and typically moves a centre by 0.1 eV, or by 0.3 for an early metal's d and 0.7 for a metal's p."}, "notes": ["Our DFT code projects the states on free atoms' orbitals, made orthogonal by Löwdin's method, and our own script averages over energy, so counts and shares are approximate.", "A shell's centre is the mean energy of the middle 80% of its filled states, over all its element's atoms, and its marks are the means around their 10% and 90% points. Its count includes its share of the bonds, so a formally empty shell has one too.", "Energies are from the Fermi level, and states are counted down to −12 eV, or −17 for Eu 5d, As 4s and As 4p. A shell may have gaps between its marks, so its centre is a mean and needn't be a level. Weight in a distant band can pull a mark far out, and the centre too.", "Densities of states are of both spins, and are converged to about 5%, except beside narrow peaks and in dips. Those at the Fermi level are averaged over about 0.1 eV, so beside a steep edge they take in its tail.", "The rest of the states lies in shells that aren't named, such as most elements' outer s, or in no orbital, as between the atoms. Most metals' empty p shells aren't projected on, so their neighbours' counts and shares take in part of that weight.", "The d shell of Eu is wide enough to take in part of the neighbours' states, so its weight in the filled states and at the Fermi level can be too high.", "These states are calculated without spin–orbit coupling, which would split Eu 4f.", "The remaining notes are on the crystal's structure and ground state.", "r²SCAN puts Eu's filled 4f levels too high, which narrows the gap of a compound of divalent Eu or closes it, and its volume can be 5% too small.", "r²SCAN can choose the wrong magnetic order in a metal."], "values": {"filled_shells": {"Eu 5d": {"electrons_per_atom": 1.7, "centre_eV": null, "lower_mark_eV": null, "upper_mark_eV": -0.4}, "Eu 4f": {"electrons_per_atom": 6.8, "centre_eV": -0.59, "lower_mark_eV": -0.7, "upper_mark_eV": -0.5}, "Rh 4d": {"electrons_per_atom": 8.2, "centre_eV": -3.37, "lower_mark_eV": -5.6, "upper_mark_eV": -1.5}, "As 4s": {"electrons_per_atom": 1.5, "centre_eV": -12.16, "lower_mark_eV": -12.9, "upper_mark_eV": -6.9}, "As 4p": {"electrons_per_atom": 3.4, "centre_eV": -4.51, "lower_mark_eV": -6.2, "upper_mark_eV": -1.4}}, "states_at_the_fermi_level_per_eV_per_atom": 0.52, "mean_states_per_eV_per_atom_in_ranges_from_the_fermi_level": {"−1.5 to 0 eV": 1.29, "−0.3 to 0 eV": 0.47, "0 to 0.3 eV": 0.86, "0 to 1.5 eV": 0.65}, "shares_at_the_fermi_level_percent": {"Rh 4d": 40, "As 4p": 22, "Eu 5d": 19, "Eu 4f": 12, "As 4s": 3, "the rest": 5}, "states_at_the_fermi_level_per_eV_per_atom_of_its_element": {"Eu 5d": 0.51, "Eu 4f": 0.3, "Rh 4d": 0.52, "As 4s": 0.037, "As 4p": 0.28}}, "structure": {"cell": {"a": 4.006, "c": 11.918}, "sites": [["Eu", "2a", 0, 0, 0], ["Rh", "4d", 0, 0.5, 0.25], ["As", "4e", 0, 0, 0.3678]], "relaxed_in": "r²SCAN", "starting_structure": "a calculated one from the Materials Project"}, "ground_state": {"method": "r²SCAN", "program": "our DFT code", "energy_above_hull_meV_per_atom": 0, "magnetic_order": "antiferromagnetic"}, "notes_on_the_results": {"notes": ["Part of Eu 5d lies far down, among the s bands, which pull its lower mark down to −11.7 eV, and can pull its centre too, which comes out at −3.94 eV, so neither is given as a value.", "Within 1.5 eV of the Fermi level the density of states, per eV and atom and averaged over about 0.1 eV, is highest (5.70) at −0.60 eV. It stays above half of that from −0.72 to −0.48 eV. Within 1.5 eV of the Fermi level it is lowest (0.30) at the upper end of that range."]}, "run_times": {"this_property": ["Our DFT code, r²SCAN single point with density of states (10 atoms, 243 k-points, 1,536-point k-mesh for the density of states, spin-polarised): 27 s on 16 vCPUs (AMD EPYC)."]}}